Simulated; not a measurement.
{"title": "F₂ breaking the Si–Si back bond of (*Si)₂(*SiH)SiH, on Si(100)-(2×1), with one H on each dimer atom (strained by -2%)", "sort": "cleavage of a back bond", "process": "chemical etching, by neutral molecules or atoms in a vacuum, with no ions, light or solvent", "equation": "(*Si)₂(*SiH)SiH + F₂(g) → (*Si)(*SiH)SiHF + *SiF", "notation": "A star marks an atom that is bound to the rest of the solid, a dot a dangling bond, and (g) one molecule or atom in the gas.", "surface": "Si(100)-(2×1), with one H on each dimer atom. The slab was compressed by 2% along both directions of its plane, and its held atoms kept their heights.", "molecules": ["F₂, fluorine"], "series": [{"series": "A molecule breaks one of a surface atom's bonds (the proton's relay: none; the surface: Si(100)-(2×1), with one H on each dimer atom; the site: 1; the bond: to *Si (a back bond); the atom's end groups: H; the atom's bonds to the solid: 3; the strain, in %: -2)", "what_changes": "the etchant", "here": "F₂"}, {"series": "A molecule breaks one of a surface atom's bonds (the etchant: F₂; the proton's relay: none; the surface: Si(100)-(2×1), with one H on each dimer atom; the site: 1; the atom's end groups: H; the atom's bonds to the solid: 3; the strain, in %: -2; the kind of bond: one to the solid)", "what_changes": "the bond", "here": "to *Si (a back bond)"}, {"series": "A molecule breaks one of a surface atom's bonds (the etchant: F₂; the proton's relay: none; the surface: Si(100)-(2×1), with one H on each dimer atom; the site: 1; the bond: to *Si (a back bond); the atom's end groups: H; the atom's bonds to the solid: 3)", "what_changes": "the strain, in %", "here": "-2"}], "method": {"slab": "The slab was cut from the bulk crystal, with 7 atomic layers and an H-capped back. The lowest 2 layers and their H are held. For this record DFT relaxed all but the 32 held atoms of the slab's 80 (Si₅₆H₂₄), in a periodic cell of 10.65 by 10.65 Å at 90° (1.14 nm²) that is 22.5 Å high. The cell's sides and the held atoms' places were set beforehand, with our DFT code, another plane-wave PAW code.", "dft": "Plane-wave PAW DFT in VASP 6.6.1, with a cutoff of 500 eV, a 2×2 mesh of k-points shifted from Γ by 0.5 and 0.5 of a step, Gaussian smearing of 0.01 eV and a dipole correction. Each gas is one molecule in a box, at the same cutoff. The PAW datasets are VASP's F_GW_new, H_GW and Si, whose projectors are applied in real space on slabs. Structures were converged on r²SCAN+rVV10's own forces, to 0.03 eV/Å unless a doubt says otherwise, by our optimiser, in which a learned potential only chooses the next point. Each energy is then a single point from a fresh start, with its total moment held at a whole number. Where a closed shell on a slab had orbitals that polarise easily, or a narrow gap, a start with opposed moments was tried too, and a triplet if that won, if the gap was narrow or, in r²SCAN+rVV10, if one atom had filled and empty levels close together. A molecule with a small gap was tried at other total moments. Other methods began from r²SCAN+rVV10's moments, and on a slab kept an open shell's total. The lowest state is given, and that search can miss a lower one. The values in HSE06-D3(BJ), rev-vdW-DF2 and RPBE are such single points on r²SCAN+rVV10's structures, and not those methods' own minima or saddles. RPBE has no dispersion term, so can put a state that dispersion binds, as it does a large adsorbed molecule, far too high. Short launches in RPBE start each run, seed its spins, and print the charges of r²SCAN+rVV10's orbitals, which they then hold still. Their energies and forces, of which VASP can warn, aren't used. HSE06's exact exchange is on VASP's coarser grid (PRECFOCK = Fast), which by an estimate puts about 1% of such cases off by 0.02 to 0.05 eV, or over 10% of a small value.", "search": "Paths were searched with the potential PET-MAD (PET-MAD-S 1.6, learned from r²SCAN without spin), with D3(BJ) added. From 2 choices of reacting atoms it relaxed 80 poses with the bonds half made, tried to climb from 16 of them to saddles, and drove the bonds from 26 other starts, and found 0 paths. A path, or another reaction altogether, may exist. Beside those counts, a second search from 40 new starts, with another learned potential, offered DFT no further path. Paths that begin after some other reaction were refused. That was so for 18 of the first search's tries, so another reaction may come first. Products with no other broken bond were also sought from every side of the bond. A further try sought open lines along which to lead the etchant to the bond, but none looked promising in PET-MAD, so DFT followed none.", "zero_point_terms": "They are harmonic, from the vibrations of 12 atoms at and around the reacting bonds, with all the others held. DFT's are from central differences of 0.03 Å, which soften the turning of an X–H, so that a free H₂'s or HF's reads up to about 200i cm⁻¹. "}, "known_errors": ["Where 17 saddles from the same search were set against experiments, mostly for small molecules on silicon and metals, r²SCAN+rVV10's energy from the gas was off by 0.38 eV on average (70% of their mean size), and too low in 16. Against seven measured activation energies of eliminations from silanes, halodisilanes and germanes in the gas, r²SCAN+rVV10 with zero-point terms was off by 0.18 eV on average (8%), and missed our mark on the changes between like reactions (0.28 eV off, or about 100% of their mean size). On those molecules ωB97M-V (7%) and CCSD(T) (5%) met our marks. The highest step of one atom's removal didn't predict the measured activation energies of eight whole etches of Si and SiO₂, and missed our mark. Three of those, all by halogens or their atoms, had a stage for which no path to a stable product was found, and the other five were off by 0.8 eV on average (about 80%). These checks, and any counts of repeated searches, are from calculations in our DFT code, another code. The quickest 26 of 28 steps that were searched afresh in both codes had the same sort of outcome, though in one a search found only a part of the path. Their r²SCAN+rVV10 barriers and other energies differed by a mean 0.018 eV (under 2%), and by at most 0.05 eV but for two reaction energies (0.13 and 0.28 eV), whose searches probably found different products. The other 2 weren't compared.", "In a random 44 steps with a whole barrier, a harder search from another seed moved that by a mean 0.04 eV (3%), and lowered no highest saddle by over 0.05 eV, but in two it found only a barrier 0.3 or 0.5 eV (5 or 48%) higher. Of eight with a partial or stray path, it lowered one by 1.05 eV (75% of those barriers' mean). Of 11 with no barrier, it gave a saddle in one. ", "Energies are electronic ones, extrapolated to no smearing, with no zero-point, thermal or entropy terms and no spin–orbit coupling. They hold for this slab and coverage, and the slab's size wasn't varied for this case."], "doubts": ["In this step both of the molecule's halves form new bonds. A step in which one atom is taken and the rest escapes as a radical wasn't searched, and may be easier.", "This is the flat monohydride, whereas a wafer that was last cleaned in HF is rougher and richer in H."], "reacting_bonds": {"mechanism_searched": "The reacting Si atom gains F, and the Si atom from which it parts gains F.", "where_the_product's_search_began": "directly", "bonds_to_form": ["Si49–F81", "Si48–F82"], "bonds_to_break": ["F81–F82", "Si49–Si48"]}, "outcome": "No path for this step was found, so the barrier is unknown. The search ended thus: “The search with the potential found no path.” The product is the lowest that a separate search with the potential found, relaxed by DFT.", "values": [{"quantity": "barrier", "definition": "No path was found.", "eV": null}, {"quantity": "reaction energy", "definition": "The energy of the surface after the step less that of the reactants apart. It's negative where the step releases energy.", "eV": {"r²SCAN+rVV10": -6.8, "HSE06-D3(BJ)": -6.54, "rev-vdW-DF2": -6.46, "RPBE": -5.89}, "agreement": "The slab's 3 methods with dispersion agree on the sign, and span 0.34 eV, or 5% of r²SCAN+rVV10's value. RPBE, without dispersion, has the same sign as r²SCAN+rVV10.", "zero_point_term_to_add_eV": {"r²SCAN+rVV10": 0.07}}], "states": {"about": "All of these are r²SCAN+rVV10's, unless a key names another method. An atom's number is its place in the cell, and a bonded neighbour is any atom within about 1.3 times the sum of the covalent radii, which at a saddle can be a mere contact. Energies count from the surface before the step, with any arriving gas far away. Stiff vibrations are the harmonic ones above 1300 cm⁻¹, of the atoms around the reacting bonds alone. A slab's gap and edges are those of the whole thin slab at its k-points, surface states and underside included, so they aren't the material's own. Those points omit Γ, so they can overstate even the slab's gap, and serve only to compare states. Where a molecule has no bound empty level, its LUMO is a state of its box. The dipole is the whole cell's, and is positive where its positive end is on top. Bader's charges are left out where their basins were doubtful, and on a slab with covalent bonds between like atoms, where their signs can mislead. Hirshfeld's are on another scale, and are usually several times smaller. ", "in_order": [{"state": "the surface before the step", "is": "a minimum", "lengths_Å": {"Si49–Si48": 2.33}, "stiff_vibrations_per_cm": [2156, 2158, 2164], "bonded_neighbours_Å": {"Si48": "Si36 2.33, Si56 2.33, Si49 2.33, Si33 2.35", "Si49": "H73 1.49, Si41 2.33, Si48 2.33, Si52 2.40"}, "hirshfeld_charges_e": {"Si48": -0.01, "Si49": 0.07}, "gap_eV": {"r²SCAN+rVV10": 1.66, "HSE06-D3(BJ)": 2.12}, "band_edges_from_the_vacuum_eV": {"r²SCAN+rVV10": {"highest_filled": -5.05, "lowest_empty": -3.39}, "HSE06-D3(BJ)": {"highest_filled": -5.3, "lowest_empty": -3.18}}, "dipole_e_Å": 0.04}, {"state": "the arriving gas", "is": "a molecule of F₂", "lengths_Å": {"F81–F82": 1.4}, "bonded_neighbours_Å": {"F81": "F82 1.40", "F82": "F81 1.40"}, "hirshfeld_charges_e": {"F81": 0.0, "F82": 0.0}, "homo_lumo_gap_eV": {"r²SCAN+rVV10": 4.66, "HSE06-D3(BJ)": 7.13}}, {"state": "the surface after the step", "is": "a minimum", "energy_eV": -6.8, "lengths_Å": {"Si49–F81": 1.61, "Si48–F82": 1.63, "F81–F82": 2.47, "Si49–Si48": 3.77}, "stiff_vibrations_per_cm": [2139, 2150, 2176], "bonded_neighbours_Å": {"Si48": "F82 1.63, Si33 2.31, Si56 2.33, Si36 2.34", "Si49": "H73 1.49, F81 1.61, Si52 2.36, Si41 2.42", "F81": "Si49 1.61", "F82": "Si48 1.63"}, "hirshfeld_charges_e": {"Si48": 0.16, "Si49": 0.25, "F81": -0.2, "F82": -0.16}, "gap_eV": {"r²SCAN+rVV10": 1.67, "HSE06-D3(BJ)": 2.13}, "band_edges_from_the_vacuum_eV": {"r²SCAN+rVV10": {"highest_filled": -5.36, "lowest_empty": -3.69}, "HSE06-D3(BJ)": {"highest_filled": -5.62, "lowest_empty": -3.49}}, "dipole_e_Å": -0.13}]}, "structures": {"about": "Positions in Å of the reacting groups and the atoms that hold them, with the vacuum along +z. The minima and saddles are r²SCAN+rVV10's. The slab is periodic in its plane, so two bonded atoms may be printed a cell apart.", "the surface before the step": "Si33 0.00 5.33 12.53; Si36 2.66 2.66 12.30; Si41 4.06 6.59 13.80; Si48 1.40 3.93 13.80; Si49 3.15 4.84 15.05; Si52 4.84 3.15 15.05; Si56 0.48 2.18 15.05; H73 2.75 5.24 16.43", "the surface after the step": "Si33 -0.12 5.32 12.38; Si36 2.69 2.74 12.35; Si41 4.15 6.53 13.99; Si48 1.17 3.93 13.69; Si49 4.08 4.98 15.85; Si52 5.10 2.97 15.14; Si56 0.47 2.18 15.06; H73 5.13 5.53 16.76; F81 2.84 4.80 16.85; F82 1.77 5.12 14.64"}, "run_times": ["r²SCAN+rVV10 relaxation in VASP, with the learned potential PET-MAD choosing the steps (80 atoms): 462 s on 16 vCPUs (AMD EPYC).", "r²SCAN+rVV10 single point in VASP, after a rough start in RPBE, 7 runs (80 to 82 atoms): 178 to 10,041 s each on 32 vCPUs (AMD EPYC, Intel Xeon).", "search for the step's paths with the learned potential PET-MAD and D3(BJ), 2 runs (82 atoms): 551 to 5,590 s each on 16 vCPUs (AMD EPYC).", "starts for a second search with the learned potential PET-MAD and D3(BJ), 2 runs (82 atoms): 262 to 324 s each on 8 vCPUs (AMD EPYC).", "searches for saddles and their ends with a learned potential, and not DFT, 2 runs (82 atoms): 132 to 299 s each on one shared H100.", "search for the lowest product with the learned potential PET-MAD and D3(BJ) (82 atoms): 171 s on 16 vCPUs (AMD EPYC).", "r²SCAN+rVV10 relaxation in VASP, with the learned potential PET-MAD choosing the steps, 4 runs (80 to 82 atoms): 249 to 990 s each on 32 vCPUs (AMD EPYC).", "r²SCAN+rVV10 relaxation of a molecule in VASP, with the learned potential PET-MAD choosing the steps (2 atoms): 123 s on 8 vCPUs (AMD EPYC).", "r²SCAN+rVV10 single point of a molecule in VASP, after a rough start in RPBE (2 atoms): 95 s on 8 vCPUs (AMD EPYC).", "rev-vdW-DF2 single point of a molecule in VASP, after a rough start in RPBE (2 atoms): 82 s on 8 vCPUs (AMD EPYC).", "RPBE single point of a molecule in VASP, after a rough start in RPBE (2 atoms): 48 s on 8 vCPUs (AMD EPYC).", "HSE06-D3(BJ) single point of a molecule in VASP, after a rough start in RPBE (2 atoms): 30 s on 8 vCPUs (AMD EPYC).", "rev-vdW-DF2 single point in VASP, after a rough start in RPBE, 4 runs (80 to 82 atoms): 164 to 197 s each on 16 vCPUs (AMD EPYC, Intel Xeon).", "RPBE single point in VASP, after a rough start in RPBE, 4 runs (80 to 82 atoms): 114 to 186 s each on 16 vCPUs (AMD EPYC, Intel Xeon).", "HSE06-D3(BJ) single point in VASP, after a rough start in RPBE, 4 runs (80 to 82 atoms): 550 to 1,339 s each on 32 vCPUs (AMD EPYC).", "r²SCAN+rVV10 force constants by finite differences in VASP, 4 runs (80 to 82 atoms): 2,397 to 3,569 s each on 32 vCPUs (AMD EPYC, Intel Xeon).", "r²SCAN+rVV10 force constants by finite differences in VASP (2 atoms): 323 s on 8 vCPUs (AMD EPYC).", "r²SCAN+rVV10 search for saddles and their ends in VASP, with the learned potential PET-MAD choosing the steps (82 atoms): 8,759 s on 32 vCPUs (AMD EPYC).", "search for open lines to the bond with the learned potential PET-MAD and D3(BJ) (82 atoms): 443 s on 16 vCPUs (AMD EPYC).", "search for an intact product with the learned potential PET-MAD and D3(BJ) (82 atoms): 303 s on 16 vCPUs (AMD EPYC)."]}